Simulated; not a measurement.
{"formula": "Tb7FeI12", "space_group": "R-3", "property": "band gap", "method": {"name": "HSE06, without phonons or spin–orbit coupling", "program": "our DFT code", "known_error": "In our tests on 44 magnetic insulators of 3d metals, HSE06 missed the measured gap, mostly an edge of absorption, by 0.7 eV on average, and was usually too wide."}, "notes": ["The least direct gap is taken within one spin.", "Spin–orbit coupling, which is left out, may narrow or close this gap.", "In our tests on 207 iodides, it took 0.2 eV off the gap in the median, and up to 0.5.", "Real 4f levels can lie within the gap, and absorb light below it.", "HSE06 can hold up moments and open a false gap in a compound that is really a metal, as many with one d electron or a mixed valence are.", "HSE06 with spin–orbit coupling isn't set up here for magnets.", "Coordinates of k are in the reciprocal axes of the conventional cell.", "The remaining notes are on the crystal's structure and ground state.", "Tb is calculated as trivalent, with its 4f electrons held in the core, so their moment and levels are left out. Its PAW file is pslibrary's, regenerated with an added f projector that was set by agreement with VASP.", "r²SCAN+rVV10 can choose the wrong magnetic order, or give one to a crystal that really has none."], "caution": "Some of these results are doubtful; see the notes after them.", "structure": {"cell": {"a": 15.364, "c": 10.686}, "sites": [["Tb", "3a", 0, 0, 0], ["Tb", "18f", 0.0435, 0.1569, 0.3632], ["Fe", "3b", 0, 0, 0.5], ["I", "18f", 0.0168, 0.5872, 0.1616], ["I", "18f", 0.0509, 0.1815, 0.838]], "relaxed_in": "r²SCAN+rVV10", "starting_structure": "a calculated one from the Materials Project"}, "values": {"band_gap_eV": 0.41, "gap_type": "between opposite spins", "valence_top_at": "zone-boundary point k = (0.5, 0.5, 0)", "conduction_bottom_at": "zone-boundary point k = (0.5, 0, 0.5)", "least_direct_gap_eV": 0.58, "least_direct_gap_at": "zone-boundary point k = (0.5, 0.5, 0)", "band_gap_with_spin_orbit_eV": null, "sizes_of_the_largest_moments_within_atomic_spheres_μB": {"Fe": 1.55, "Tb": 0.12}}, "ground_state": {"method": "r²SCAN+rVV10", "program": "our DFT code", "energy_above_hull_meV_per_atom": 0, "band_gap_eV": 0.14, "magnetic_order_without_4f_moments": "ferrimagnetic", "kind_of_order_is_decided_in_this_method": false}, "notes_on_the_results": {"notes": ["The valence top is in the minority spin, and the conduction bottom in the other.", "The moments change markedly in HSE06: one on Fe is 1.55 μB, against 0.64 μB in r²SCAN+rVV10.", "The remaining notes are on the crystal's structure and ground state.", "The magnetic order is undecided, since the lowest states are too close to rank with confidence.", "The gap depends on the order: in r²SCAN+rVV10 and on the same k-points, another state, with opposed spins and no net moment, has a gap that is 0.07 eV wider.", "A distortion to a lower symmetry strains the crystal by up to 0.5% and shifts atoms by up to 0.07 Å, which is averaged out in the structure that is given."]}, "run_times": {"this_property": ["Our DFT code, HSE06 single point with band energies, 2 runs (20 atoms, 12 k-points, spin-polarised): 19 min (bands at 7 k-points) and 24 min (bands at 10 k-points) on 32 vCPUs (AMD EPYC).", "Our DFT code, PBEsol+U single point, 6 runs (20 atoms, 8 k-points, spin-polarised): 76 s to 3.4 min each on 4 vCPUs (AMD EPYC), summing to 11 min.", "Our DFT code, PBEsol+U single point (20 atoms, 8 k-points, spin-polarised): 4.5 min on 16 vCPUs (AMD EPYC).", "Our DFT code, PBEsol+U search for the lowest filling of the orbitals (20 atoms, 8 k-points, spin-polarised, light settings): 5.5 min on 4 vCPUs (AMD EPYC).", "Our DFT code, HSE06 single point (20 atoms, 12 k-points, spin-polarised): 15 min on 32 vCPUs (AMD EPYC).", "Together these used 33 vCPU-hours."]}}